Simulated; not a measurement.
{"formula": "KCaBiBr6", "space_group": "P-31c", "property": "orbital make-up of the electronic states", "method": {"name": "r²SCAN+rVV10, with Löwdin's projections of the states", "program": "our DFT code", "known_error": "In our tests on 61 crystals, our DFT code and VASP agreed within 0.05 eV on a centre and 1 point on a share nine times in ten, but another choice of orbitals often changes a share by 10 to 60% of itself, and typically moves a centre by 0.1 eV, or by 0.3 for an early metal's d and 0.7 for a metal's p."}, "notes": ["Our DFT code projects the states on free atoms' orbitals, made orthogonal by Löwdin's method, and our own script averages over energy, so counts and shares are approximate.", "A shell's centre is the mean energy of the middle 80% of its filled states, over all its element's atoms, and its marks are the means around their 10% and 90% points. Its count includes its share of the bonds, so a formally empty shell has one too.", "Energies are from the valence-band top, and states are counted down to −17 eV. A shell may have gaps between its marks, so its centre is a mean and needn't be a level. Weight in a distant band can pull a mark far out, and the centre too.", "The shares of the highest filled and the lowest empty state are means over any states that are degenerate with them. Those within 0.3 eV can differ, since a flatter band nearby can outweigh that state.", "The rest of the states lies in shells that aren't named, such as most elements' outer s, or in no orbital, as between the atoms. Most metals' empty p shells aren't projected on, so their neighbours' counts and shares take in part of that weight.", "The empty d shell of Ca is projected on for the shares, and not for the counts.", "The d shell of Ca is wide enough to take in part of the neighbours' states, so its weight in the filled states can be too high.", "These states are calculated without spin–orbit coupling, which would split Bi 6p and Br 4p.", "The remaining notes are on the crystal's structure and ground state.", "Without spin–orbit coupling, the gap in r²SCAN+rVV10 of a compound of Pb, Bi or Po can be far wider than the real one, as it is in PbTe and Bi₂Te₃.", "With spin–orbit coupling a gap in r²SCAN+rVV10 is usually too narrow, so it needn't be nearer the real one than the gap without."], "structure": {"cell": {"a": 7.405, "c": 13.675}, "sites": [["K", "2b", 0, 0, 0], ["Ca", "2c", "1/3", "2/3", 0.25], ["Bi", "2d", "2/3", "1/3", 0.25], ["Br", "12i", 0.0017, 0.3671, 0.6293]], "relaxed_in": "r²SCAN+rVV10", "starting_structure": "a calculated one from the Alexandria database"}, "values": {"filled_shells": {"K 3p": {"electrons_per_atom": 6.0, "centre_eV": -11.83, "lower_mark_eV": -11.9, "upper_mark_eV": -11.8}, "Bi 6s": {"electrons_per_atom": 2.0, "centre_eV": -9.06, "lower_mark_eV": -12.4, "upper_mark_eV": -2.6}, "Bi 6p": {"electrons_per_atom": 2.0, "centre_eV": null, "lower_mark_eV": null, "upper_mark_eV": -2.6}, "Br 4p": {"electrons_per_atom": 5.6, "centre_eV": -1.19, "lower_mark_eV": -2.7, "upper_mark_eV": -0.4}}, "shares_within_0.3_eV_of_the_valence_band_top_percent": {"Br 4p": 88, "Bi 6s": 11, "Ca 3d": 1, "the rest": 1}, "shares_within_0.3_eV_of_the_conduction_band_bottom_percent": {"Bi 6p": 61, "Br 4p": 27, "Ca 3d": 2, "the rest": 11}, "shares_of_the_highest_filled_state_percent": {"Br 4p": 88, "Bi 6s": 11, "Ca 3d": 1, "the rest": 1}, "shares_of_the_lowest_empty_state_percent": {"Bi 6p": 57, "Br 4p": 23, "the rest": 19}}, "ground_state": {"method": "r²SCAN+rVV10", "program": "our DFT code", "energy_above_hull_meV_per_atom": 13, "magnetic_order": "none"}, "notes_on_the_results": {"notes": ["Part of Bi 6p lies far down, among the s bands, which pull its lower mark down to −12.2 eV, and can pull its centre too, which comes out at −3.61 eV, so neither is given as a value.", "The highest energy at which K 3p holds most of the states is −11.81 eV, and the next band begins 2.40 eV above that."]}, "run_times": {"this_property": ["Our DFT code, r²SCAN+rVV10 single point with density of states, 2 runs (18 atoms, 48 k-points, 324-point k-mesh for the density of states): 54 to 63 s each on 16 vCPUs (Intel Xeon).", "Of these, the runs added for the analysis of the shells (methods run: r²SCAN+rVV10) used 17 vCPU-minutes.", "Of these, the runs added for the analysis of the band edges (methods run: r²SCAN+rVV10) used 14 vCPU-minutes.", "A calculation may also rest on runs that weren't added for it."]}}